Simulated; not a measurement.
{"formula": "BaFeIrO6", "space_group": "P312", "property": "lattice thermal conductivity", "of": {"temperature_K": 600}, "method": {"name": "the phonons' Boltzmann equation by relaxation times, with three-phonon and isotope scattering but none by electrons or spins, and wave-like tunnelling between branches, on forces from r²SCAN+U", "program": "The DFT code and phono3py 4.13, with our own scripts for the force constants", "known_error": "In our tests near 300 K, some in PBEsol, crystals that were too anharmonic for this method or had imaginary modes came out at 0.3 to 4 times the measured value."}, "notes": ["The crystal is taken as perfectly ordered, and any mixing of its elements on one kind of site, as in a solid solution, would usually lower the conductivity, and greatly if their masses differ widely.", "The supercells' electrons are smeared by 0.2 eV, which weakens any anomaly that comes from the Fermi surface.", "Wavevectors q are in the reciprocal axes of the conventional cell.", "The values leave out spin–orbit coupling.", "The remaining notes are on the crystal's structure and ground state.", "The magnetic orders were compared without spin–orbit coupling, which is strong on Ir, and can change which is lowest.", "r²SCAN+U can choose the wrong magnetic order, or give one to a crystal that really has none."], "caution": "Some of these results are doubtful; see the notes after them.", "values": {"conductivity_W_per_m_K": null}, "structure": {"cell": {"a": 5.245, "c": 5.638}, "sites": [["Ba", "1a", 0, 0, 0], ["Fe", "1d", "1/3", "2/3", 0.5], ["Ir", "1f", "2/3", "1/3", 0.5], ["O", "6l", 0.4005, 0.0134, 0.6927]], "relaxed_in": "r²SCAN+U (U = 2.5 eV on Fe)", "starting_structure": "a calculated one from the Alexandria database"}, "ground_state": {"method": "r²SCAN+U", "program": "dft", "energy_above_hull_meV_per_atom": 63, "magnetic_order": "antiferromagnetic", "kind_of_order_is_decided_in_this_method": false}, "notes_on_the_results": {"notes": ["The conductivity isn't settled, since the fitted force constants give imaginary phonons, among them one of 27i cm⁻¹ at q = (1/6, 0, 0) (in the Brillouin zone of P312), with 35% of its kinetic energy on Ba, 28% on Ir and 26% on O, so the crystal may be unstable at 0 K in this method, though the error from the fit or the k-points can be as large in a soft mode.", "With the imaginary modes simply left out, phono3py gives 1.0 W/(m K) at 600 K, as a mean over directions, with principal values from 0.75 to 1.2. That is by relaxation times and tunnelling, and without four-phonon scattering. It may be far off, and counts as no value. In our test in DFT, five real crystals with modes of up to 110i cm⁻¹ came out at 0.3 to 1.9 times their measured conductivities.", "The forces are those of the antiferromagnetic state that was calculated, at 0 K. Its spins or orbitals then have less symmetry than the crystal, so the fit averages the force constants over their domains, and misses the harmonic forces by 5.1%. Heat that the spins carry is left out, and so is their scattering of phonons. That scattering would lower the lattice's part, above all where the spins are disordered. In r²SCAN+U the crystal has no gap, or one of under 0.1 eV. Heat that electrons carry, which is most of a good metal's, is left out, and so is their scattering of phonons. In our test, InAs, InSb and black phosphorus, whose calculated gaps are under 0.1 eV, came within 13% of their measured conductivities. Cu, TiC and θ-TaN came within 15% of the lattice's part in published calculations that have that scattering, but W was 4 times as high. Al was about 2 to 3.5 times as high as published even without it. TiN, HfN, TaC and NbC, which were checked for their high values, were 4 to 9 times as high as published lattice parts.", "Its harmonic spectrum, by frozen waves, leaves it unsettled whether any mode is imaginary. The lowest came out at 56i cm⁻¹ at q = (1/3, −1/6, 1/6).", "The remaining notes are on the crystal's structure and ground state.", "The magnetic order is undecided, since the lowest states are too close to rank with confidence.", "A distortion to a lower symmetry strains the crystal by up to 2.0% and shifts atoms by up to 0.07 Å, which is averaged out in the structure that is given.", "The crystal comes out as a metal with its U, which suits insulators: a U favours moments, and an order of charges or orbitals that would open a gap can be missed."]}, "run_times": {"this_property": ["Drawing of randomly displaced supercells: 2 s on 4 vCPUs (Intel Xeon).", "r²SCAN+U single point, 82 runs (spin-polarised): from 39 s (54 atoms, 18 k-points) to 4.5 min (90 atoms, 36 k-points) on 16 vCPUs, summing to 2.4 h.", "phono3py, harmonic phonons, after a fit of force constants to given forces (9 atoms, 1,089 q-points): 41 s on 16 vCPUs (Intel Xeon).", "phono3py, phonon Boltzmann transport by relaxation times with three-phonon scattering, after a fit of force constants to given forces (9 atoms, 1,089 q-points): 2.3 min on 16 vCPUs (AMD EPYC).", "Together these used 39 vCPU-hours."]}}